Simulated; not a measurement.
{"property": "segregation of a dopant, solute or vacancy to a planar fault", "host": "Re", "host_structure": "hcp", "fault": "I2 stacking fault on (0 0 0 1)", "guest": "Ag on a site of Re", "series": ["Guests on sites of Re at the I2 stacking fault on (0 0 0 1) in hcp Re"], "definition": "A segregation energy is that of the cell with the guest at a site, less that with it at the reference, 12.3 Å from the fault's middle. A negative one means that the fault binds the guest.", "method": "r²SCAN, with plane waves and PAW, in a fixed periodic cell of 144 sites, in which the faults lie 27 Å apart and the guest 9.6 Å from its images. The learned potential PET-MAD, which knows no charge, relaxed 15 starts, with the guest or its neighbours pushed off each site. r²SCAN relaxed every atom, from each ideal site, keeping each start's symmetry. The plane waves faded out smoothly about a cutoff of 420 eV, with Gaussian smearing of 0.2 eV, and energies are taken to zero width. It was relaxed on 4×4×1 k-points, and its energy is on 7×7×2. The DFT code's search for lower electronic states ran on each final structure, on the coarser mesh, and included magnetic ones. PBEsol and RPBE repeated the main sites as single points on r²SCAN's structures, at 330 and 330 eV. The structures were scaled by 0.997 for PBEsol and 1.009 for RPBE, which brings the pure host to that functional's own volume. There is no spin–orbit coupling, and no vibration or temperature. Neighbours are listed out to 3.34 Å, or to 1.22 times the nearest one's distance if that is more.", "known_errors": "No segregation energy has been checked directly. The changes that they imply in an intrinsic fault's energy missed their check against four measured alloys of Cu and Ag, with 5 to 10% of solute: all fell, as measured, but the median error was 75% (8 mJ/m²), and the three of Cu fell too far. Wider or longer cells, or denser k-meshes, moved the energies of ten substitutional solutes in nonmagnetic elemental metals by 0.005 eV (5%) on average, and at most by 0.02. Larger cells weren't tried in compounds. A search with three times the starts and no symmetry changed one of 13 cases drawn at random, none of them an interstitial, by over 0.01 eV. That was Ni in TiN, by 0.06, which can leave its site in several directions. A metal's expansion is an estimate, corrected by the finer mesh's stress and a guessed stiffness, and can differ by 0.05 Å from its relaxed structure's.", "segregation_energy_on_the_site_nearest_the_fault's_middle_eV": {"r2SCAN": 0.112, "PBEsol": 0.117, "RPBE": 0.086}, "agreement": "The methods agree on the sign. They span 0.031, or 30% of their mean size.", "lowest_site_near_the_fault": {"height_ang": -5.58, "segregation_energy_eV": {"r2SCAN": 0.023, "PBEsol": 0.029, "RPBE": 0.024}}, "sites": [{"height_ang": -1.11, "segregation_energy_eV": {"r2SCAN": 0.112, "PBEsol": 0.117, "RPBE": 0.086}, "r2SCAN": {"without_the_guest": {"stacking": "cubic", "neighbours_ang": "3 Re at 2.731, 9 Re at 2.759", "bader_charge_e": -0.03}, "neighbours_ang": "3 Re at 2.774, 2 Re at 2.787, 5 Re at 2.795, 2 Re at 2.798", "move_off_the_site_ang": 0.01, "bader_charge_e": -0.28, "segregation_on_the_coarser_mesh_eV": 0.129}}, {"height_ang": -3.36, "segregation_energy_eV": {"r2SCAN": 0.026, "PBEsol": 0.044, "RPBE": 0.019}, "r2SCAN": {"without_the_guest": {"stacking": "hexagonal", "neighbours_ang": "3 Re at 2.728, 9 Re at 2.759", "bader_charge_e": 0.03}, "neighbours_ang": "3 Re at 2.763, 3 Re at 2.780, 6 Re at 2.788", "move_off_the_site_ang": 0.02, "bader_charge_e": -0.3, "segregation_on_the_coarser_mesh_eV": 0.059}}, {"height_ang": -5.58, "segregation_energy_eV": {"r2SCAN": 0.023, "PBEsol": 0.029, "RPBE": 0.024}, "r2SCAN": {"without_the_guest": {"stacking": "hexagonal", "neighbours_ang": "3 Re at 2.728, 3 Re at 2.749, 6 Re at 2.759", "bader_charge_e": 0.0}, "neighbours_ang": "4 Re at 2.758, 2 Re at 2.763, 6 Re at 2.784", "move_off_the_site_ang": 0.01, "bader_charge_e": -0.33, "segregation_on_the_coarser_mesh_eV": 0.049}}, {"height_ang": -10.04, "segregation_energy_eV": {"r2SCAN": 0.013}, "r2SCAN": {"without_the_guest": {"stacking": "hexagonal", "neighbours_ang": "3 Re at 2.735, 3 Re at 2.747, 6 Re at 2.759", "bader_charge_e": 0.0}, "neighbours_ang": "4 Re at 2.759, 2 Re at 2.762, 6 Re at 2.783", "move_off_the_site_ang": 0.01, "bader_charge_e": -0.33, "segregation_on_the_coarser_mesh_eV": 0.027}}, {"height_ang": -12.28, "role": "the reference", "stands_at_eV": 0.0, "r2SCAN": {"without_the_guest": {"stacking": "hexagonal", "neighbours_ang": "3 Re at 2.735, 3 Re at 2.747, 6 Re at 2.759", "bader_charge_e": 0.0}, "neighbours_ang": "2 Re at 2.758, 4 Re at 2.762, 6 Re at 2.782", "move_off_the_site_ang": 0.01, "bader_charge_e": -0.33}}], "change_in_the_fault's_energy_for_each_percent_of_those_sites_mJ_per_m2": {"about": "It's an estimate for dilute guests spread at random, with no segregation. One part sums the energies on the 6 atomic planes of Re nearest the fault, and is uncertain by about 1.9, from the reference alone. The other is from the clean fault's energies in the DFT code under biaxial strains of ±2%, as each per cent changes the lattice by +0.023%, taken as alike along all axes.", "r2SCAN": 7.8, "its_parts": {"from_the_sites": 7.8, "from_the_lattice": -0.1}}, "relaxation_volume_at_the_reference_from_the_cell's_pressure_r2SCAN_ang3": 1.0, "clean_fault_r2SCAN": {"energy_mJ_per_m2": 201, "expansion_along_the_normal_ang": 0.01, "volume_for_each_site_ang3": 14.71}, "perfect_crystal_r2SCAN": {"space_group": "P6_3/mmc (194)", "unstrained_cell_to_which_the_indices_refer": {"a_ang": 2.759, "b_ang": 2.759, "c_ang": 4.461, "alpha": 90.0, "beta": 90.0, "gamma": 120.0}, "bulk_modulus_at_fixed_shape_and_sites_GPa": 387}, "structures_r2SCAN": {"about": "The atoms are those nearest the guest, in Å from it, with z along the fault's normal.", "cell_ang": [[8.276, -4.778, 0.0], [0.0, 9.557, 0.0], [-1.379, -0.796, 26.776]], "at_a_height_of_-1.11_ang": ["Ag 0.000 0.000 0.000", "Re -1.379 -0.796 -2.269", "Re 0.003 1.594 -2.271", "Re 1.382 -0.795 -2.271", "Re 0.000 -1.618 2.269", "Re -1.401 0.809 2.269", "Re 1.405 0.811 2.273", "Re 1.395 -2.422 -0.016", "Re -1.400 2.419 -0.016", "Re 1.400 2.421 -0.019", "Re 2.797 0.002 -0.019", "Re -1.399 -2.422 -0.018", "Re -2.797 0.000 -0.018", "Re -2.743 -1.584 2.212", "Re 2.746 -1.583 2.213", "Re 0.002 3.169 2.213", "Re 0.002 -3.191 -2.238", "Re -2.763 1.597 -2.238", "Re 2.768 1.598 -2.241", "Re -0.002 -0.001 -4.526", "Re -1.382 -0.798 4.467", "Re -0.004 1.592 4.478", "Re 1.377 -0.799 4.478", "Re 4.130 2.384 0.030", "Re 0.000 -4.772 0.029", "Re -4.133 2.386 0.029", "Re -1.382 -3.997 2.232", "Re 1.381 -3.996 2.233", "Re -4.153 0.802 2.232", "Re -2.770 3.194 2.233"], "at_the_reference": ["Ag 0.000 0.000 0.000", "Re 1.379 0.796 -2.250", "Re 1.384 0.799 2.248", "Re -0.005 -1.605 2.247", "Re -0.006 -1.603 -2.249", "Re -1.393 0.798 2.247", "Re -1.391 0.796 -2.249", "Re 1.356 -2.428 -0.009", "Re -1.424 2.389 -0.009", "Re -1.355 -2.430 -0.009", "Re -2.782 0.042 -0.009", "Re 1.428 2.389 -0.009", "Re 2.783 0.042 -0.009", "Re 2.759 -1.599 2.219", "Re -0.005 3.189 2.219", "Re 2.759 -1.599 -2.226", "Re -0.005 3.189 -2.226", "Re -2.770 -1.600 2.221", "Re -2.773 -1.601 -2.228", "Re -0.002 -0.001 4.506", "Re -0.001 -0.001 -4.537", "Re -4.112 -2.374 -0.001", "Re 0.001 4.750 -0.002", "Re 4.114 -2.375 -0.002", "Re 2.756 3.184 -2.236", "Re 4.135 0.795 -2.236", "Re 1.375 -3.987 2.232", "Re -2.766 3.184 2.232", "Re 1.372 -3.988 -2.238", "Re -2.768 3.182 -2.238"]}, "run_times": ["r²SCAN relaxation of the perfect crystal, in the DFT code (2 atoms): 23 s on 8 vCPUs (AMD EPYC).", "r²SCAN relaxation of a fault, with single points of it and of the perfect crystal, in the DFT code (12 atoms): 305 s on 16 vCPUs (AMD EPYC).", "a search of a guest's sites and forms on the learned potential PET-MAD (144 atoms): 69 s on 16 vCPUs (Intel Xeon).", "r²SCAN runs of the wide cell without a guest, in the DFT code, 2 runs (144 atoms): 210 to 672 s each on 16 vCPUs (AMD EPYC, Intel Xeon 6975P-C).", "r²SCAN relaxation and single point of a guest at one site, in the DFT code, 5 runs (144 atoms): 2,601 to 4,148 s each on 16 vCPUs (AMD EPYC, AMD EPYC 9755, Intel Xeon).", "PBEsol search for the perfect crystal's volume, in the DFT code (2 atoms): 11 s on 8 vCPUs (AMD EPYC).", "PBEsol single points on r²SCAN's structures, in the DFT code, 4 runs (144 atoms): 814 to 1,838 s each on 16 vCPUs (AMD EPYC, Intel Xeon Platinum 8488C).", "RPBE search for the perfect crystal's volume, in the DFT code (2 atoms): 14 s on 8 vCPUs (AMD EPYC).", "RPBE single points on r²SCAN's structures, in the DFT code, 4 runs (144 atoms): 713 to 2,418 s each on 16 vCPUs (AMD EPYC, Intel Xeon)."]}